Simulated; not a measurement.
{"formula": "CaPd3P", "space_group": "P4/nmm", "property": "electric field gradients and quadrupole couplings", "method": {"name": "r²SCAN", "program": "dft", "known_error": "In our tests on 74 crystals, 83 quadrupole couplings of various elements lay typically 10% from the measured ones, and within 25% four times in five, though small ones can be far off."}, "notes": ["The gradients are for atoms at rest. Vzz is the tensor's principal value of largest size. A coupling is the size of eQVzz/h, for the isotope's tabulated quadrupole moment Q (Stone, IAEA, INDC(NDS)-0833, 2021). A site's number counts its element's sites in the structure's order."], "caution": "Some of these results are doubtful; see the notes after them.", "structure": {"origin_choice": 2, "cell": {"a": 5.737, "c": 5.349}, "sites": [["Ca", "2a", 0.75, 0.25, 0], ["Pd", "2c", 0.25, 0.25, 0.1471], ["Pd", "4e", 0, 0, 0.5], ["P", "2c", 0.25, 0.25, 0.7273]], "relaxed_in": "r²SCAN", "starting_structure": "a calculated one, made by putting other elements into a structure from the Materials Project or the Crystallography Open Database and relaxing it with the learned potential PET-OMat"}, "values": {"sites": {"Ca": {"Vzz_1e21_V_per_m2": 0.28, "asymmetry": 0.0, "Vzz_axis": "along c", "isotope": "43Ca", "quadrupole_coupling_size_MHz": 0.274, "highest_NQR_line_MHz": 0.059}, "Pd1": {"Vzz_1e21_V_per_m2": null}, "Pd2": {"Vzz_1e21_V_per_m2": null}, "P": {"Vzz_1e21_V_per_m2": -1.24, "asymmetry": 0.0}}}, "ground_state": {"method": "r²SCAN", "program": "dft", "energy_above_hull_meV_per_atom": 0, "magnetic_order": "none"}, "notes_on_the_results": {"notes": ["In 10²¹ V/m², Vzz comes out as −9.0 (asymmetry 0.00) at Pd1 and +5.27 (asymmetry 0.91) at Pd2. That isn't given as a value, since it's what is left of large parts that cancel, on which our codes have disagreed.", "At P, a coarser mesh of k-points may change the gradient by up to a quarter, or by 0.04 × 10²¹ V/m² where it is small.", "Where the asymmetry is near 1, Vzz's sign and axis say little."]}, "run_times": {"this_property": ["r²SCAN single point with electric field gradients (10 atoms, 2,156 k-points): 21 s on 16 vCPUs (AMD EPYC).", "r²SCAN single point with electric field gradients (10 atoms, 1,024 k-points): 29 s on 4 vCPUs (AMD EPYC).", "Together these used 7.5 vCPU-minutes."]}}